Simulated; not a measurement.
{"material": "amorphous SiO₂/largely crystalline HfO₂ with an oxide layer of 75% Li and 25% Ca", "family": "dipole layers between amorphous silica and largely crystalline hafnia", "design": {"dopant": "Li", "codopant": "Ca", "share": 25}, "added_cations_1e14_per_cm2": {"Ca": 1.81, "Li": 5.44}, "method": "Learned potentials made this structure. NEP89 quenched the two films, and PET-MAD relaxed them, and then, with every mass set to 25 u, melted the middle of the stack at 5000 K, held it at 3200 K for 4.5 ps, cooled it to 1400 K in 9 ps and then to 100 K, and relaxed it. r²SCAN at 500 eV (PAW, Γ point, dipole correction) then relaxed it for up to 12 steps, towards 0.12 eV/Å. Atoms tagged 0 stayed where the potentials put them, and those tagged 2 moved as one body. The undoped stacks' and crystalline oxides' values were calculated beforehand in the DFT code, with the same PAW files. A threshold shift is the vacuum step of a blank, which is the same stack with a layer of HfO₂, less this stack's.", "check_against_measurements": "This method missed its check: for six elements, differences between mean shifts were 0.32 V off, where 0.25 was allowed and predicting no change gives 0.44. That supports a large change's direction, and not its size. The other quantities are unchecked. No measured shift was compared for Ca. No measured shift was compared for Li.", "limits": "There is no silicon channel, gate metal or fixed charge, and the layer was put at the interface by hand. The potentials have no explicit long-range electrostatics. PET-MAD's energies favour large dipoles more than r²SCAN's do, so it probably exaggerates differences between layers. The slab's free faces can set its gap. The melt's height is fixed by an assumed volume for each oxide, which the added thickness mostly repeats.", "note": "This is one small glass. Its step scatters from glass to glass by 0.6 to 1.2 V, depending on the layer, so only the mean of many is a prediction. A state's shares are as the DFT code divides it among the atoms, and another division would give other shares.", "zero_of_the_shifts": "The blank only adds HfO₂ to HfO₂, which should shift nothing, yet its vacuum step lies 0.26 ± 0.05 V from that of the stack with no layer, for an unknown cause. So the zero of these shifts is unsure by about that much, and those from the blank were mostly more negative than the measured ones.", "threshold_shift_of_all_cells_V": {"mean": -0.872, "standard_error": 0.086, "cells": 127, "mean_from_the_stack_with_no_layer": -0.613}, "r2SCAN": {"vacuum_step_hafnia_less_silica_eV": -1.027, "slab_gap_eV": 4.38, "highest_filled_state_shares": {"Si": 0.0, "O": 0.95, "Hf": 0.05, "Ca": 0.0, "Li": 0.0}, "lowest_empty_state_shares": {"Si": 0.01, "O": 0.39, "Hf": 0.59, "Ca": 0.0, "Li": 0.01}, "threshold_shift_V": -0.948, "largest_force_left_eV_per_angstrom": 0.249, "dopants": {"Ca": {"effective_coordination_number": 4.15, "oxygen_bond_angstrom": 2.317, "share_of_its_oxygens_on_Si": 1.0, "share_of_its_oxygens_on_Hf": 0.0}, "Li": {"effective_coordination_number": 3.33, "oxygen_bond_angstrom": 2.0, "share_of_its_oxygens_on_Si": 0.79, "share_of_its_oxygens_on_Hf": 0.42}}, "Si_O_Si_bridges": 39, "oxygens_on_one_Si": 18, "O_O_bonds": 0}, "structure_from_the_learned_potentials": {"cell_angstrom": [10.5, 10.5, 28.0], "elements": "Si Si O O O Si O Si Si O O Si O O Si O O O O O O Si O O Si Si Si Si O O O Si O O O O Si O Si O O O O O Si O O O Si O O Si O Si O O Si O O O Si O Si O O O O O Si O Si O O O O Hf O Hf O Hf O O Hf O Hf Hf O O Hf O O O Hf O Hf O Hf O O O Hf O Hf O Hf Hf O Hf O O O O O O O O O O O O Hf O O O O Hf Hf O O Hf O O O Hf Hf Hf O Hf O O Hf O O O Ca Li O Ca Li Li O O O Li Li O Li", "tags": "0110110001000111101101101011110110011101111111001001001110100000110001002121111122221222211212122111112211122121112121212212121212222122211122111111111111111", "positions_angstrom": [[5.265, 9.789, 6.356], [7.524, 5.76, 9.41], [0.718, 6.776, 13.781], [4.364, 3.748, 6.761], [0.178, 4.246, 11.622], [2.25, 6.204, 13.5], [2.082, 4.79, 7.411], [4.171, 7.804, 8.369], [0.012, 1.104, 7.083], [10.063, 9.568, 12.23], [4.382, 6.175, 8.089], [0.307, 8.926, 6.091], [2.952, 1.602, 7.566], [0.583, 1.004, 14.487], [8.865, 9.335, 11.191], [5.482, 10.486, 14.589], [6.855, 6.105, 12.98], [5.263, 8.869, 7.733], [4.363, 1.234, 12.5], [8.482, 10.423, 14.552], [6.665, 4.502, 8.882], [3.682, 8.105, 11.529], [1.792, 2.942, 9.316], [0.81, 10.486, 6.194], [9.698, 0.69, 15.274], [8.231, 9.89, 6.328], [10.289, 6.492, 15.145], [6.643, 7.235, 11.875], [1.727, 1.106, 16.836], [8.665, 2.186, 12.621], [0.596, 0.721, 8.581], [4.629, 1.277, 14.118], [2.402, 4.631, 13.424], [3.448, 6.298, 5.72], [4.139, 8.991, 5.43], [8.153, 0.248, 10.784], [3.01, 0.674, 11.695], [6.728, 2.606, 10.868], [2.056, 1.378, 8.899], [2.656, 6.916, 12.028], [9.276, 8.406, 9.906], [3.225, 6.919, 14.589], [6.641, 6.827, 10.288], [3.84, 9.452, 17.046], [9.77, 4.062, 10.337], [2.972, 9.52, 12.016], [1.498, 8.148, 5.3], [10.365, 4.466, 8.888], [8.14, 1.854, 11.142], [6.758, 9.815, 5.67], [2.825, 8.132, 7.511], [5.768, 3.451, 9.836], [8.307, 6.558, 8.181], [2.994, 7.885, 5.903], [3.881, 8.066, 9.933], [2.973, 0.688, 10.046], [1.918, 0.466, 15.346], [8.932, 0.849, 6.72], [7.749, 8.442, 12.057], [9.318, 9.075, 5.402], [3.603, 5.219, 6.981], [0.397, 2.699, 6.972], [4.455, 2.186, 7.367], [5.073, 0.924, 6.53], [4.556, 4.135, 10.577], [9.208, 2.551, 10.098], [5.297, 2.321, 8.766], [10.45, 8.149, 7.51], [1.056, 3.74, 8.081], [5.131, 7.865, 12.23], [9.045, 8.014, 8.339], [8.076, 9.159, 7.761], [2.121, 5.635, 22.64], [1.942, 9.382, 15.174], [9.117, 5.635, 22.637], [8.867, 8.612, 17.184], [7.251, 7.368, 17.137], [3.978, 5.856, 18.57], [9.29, 9.656, 18.959], [9.024, 3.393, 17.217], [9.11, 2.825, 22.696], [2.116, 0.384, 22.646], [0.368, 1.676, 22.274], [0.372, 0.423, 20.69], [6.985, 0.846, 15.607], [9.124, 9.514, 21.177], [9.122, 0.386, 22.648], [0.367, 3.149, 20.888], [3.869, 6.924, 22.272], [9.527, 5.094, 15.095], [5.639, 4.439, 18.907], [5.619, 8.074, 22.699], [7.423, 5.911, 18.559], [5.614, 0.384, 22.633], [2.675, 7.82, 16.35], [7.377, 0.417, 20.69], [2.12, 4.262, 21.169], [9.071, 4.584, 18.966], [2.224, 4.548, 19.073], [4.211, 2.0, 17.637], [5.577, 3.415, 17.063], [5.645, 7.042, 19.051], [9.114, 4.26, 21.17], [7.355, 5.671, 20.69], [0.541, 5.792, 18.429], [3.61, 0.32, 18.609], [4.448, 6.993, 16.847], [5.612, 4.264, 21.173], [2.121, 2.826, 22.697], [0.879, 6.623, 16.389], [2.119, 8.077, 22.698], [2.024, 1.814, 19.129], [1.976, 9.706, 19.02], [6.985, 2.006, 17.311], [7.374, 8.395, 20.887], [9.485, 1.923, 18.421], [5.614, 5.632, 22.651], [9.393, 6.985, 18.328], [3.857, 0.415, 20.685], [0.513, 4.02, 17.237], [5.62, 9.506, 21.169], [5.612, 2.825, 22.697], [10.052, 10.303, 16.605], [3.87, 8.391, 20.88], [7.144, 9.825, 16.907], [3.864, 1.675, 22.266], [2.332, 3.066, 17.656], [3.866, 3.139, 20.872], [7.313, 4.591, 16.964], [7.368, 6.924, 22.274], [0.372, 8.395, 20.877], [0.374, 5.672, 20.685], [7.362, 3.145, 20.878], [0.363, 0.496, 18.585], [0.372, 6.928, 22.268], [2.121, 9.512, 21.171], [3.873, 5.668, 20.688], [5.62, 8.509, 17.616], [8.93, 2.083, 15.609], [2.274, 6.983, 18.313], [7.365, 1.678, 22.268], [9.124, 8.074, 22.7], [3.764, 4.44, 17.0], [5.542, 2.421, 14.963], [8.614, 4.478, 13.081], [1.085, 8.782, 12.953], [8.544, 5.148, 10.553], [2.494, 4.113, 11.225], [1.706, 2.855, 13.61], [5.179, 6.557, 13.964], [1.81, 1.609, 12.159], [5.408, 9.868, 19.067], [9.383, 7.836, 15.328], [10.45, 1.052, 12.428], [8.81, 8.781, 13.711], [3.114, 1.384, 14.74], [7.728, 0.856, 18.836]]}, "structure_after_r2SCAN": {"cell_angstrom": [10.5, 10.5, 28.0], "elements": "Si Si O O O Si O Si Si O O Si O O Si O O O O O O Si O O Si Si Si Si O O O Si O O O O Si O Si O O O O O Si O O O Si O O Si O Si O O Si O O O Si O Si O O O O O Si O Si O O O O Hf O Hf O Hf O O Hf O Hf Hf O O Hf O O O Hf O Hf O Hf O O O Hf O Hf O Hf Hf O Hf O O O O O O O O O O O O Hf O O O O Hf Hf O O Hf O O O Hf Hf Hf O Hf O O Hf O O O Ca Li O Ca Li Li O O O Li Li O Li", "tags": "0110110001000111101101101011110110011101111111001001001110100000110001002121111122221222211212122111112211122121112121212212121212222122211122111111111111111", "positions_angstrom": [[5.265, 9.789, 6.356], [7.522, 5.761, 9.403], [0.58, 6.763, 13.639], [4.364, 3.748, 6.761], [0.173, 4.124, 11.607], [2.106, 6.17, 13.364], [2.082, 4.79, 7.411], [4.171, 7.804, 8.369], [0.012, 1.104, 7.083], [9.968, 9.483, 12.233], [4.382, 6.175, 8.089], [0.307, 8.926, 6.091], [2.952, 1.602, 7.566], [0.4, 0.882, 14.339], [8.794, 9.295, 11.166], [5.337, 10.399, 14.437], [6.721, 6.112, 12.935], [5.263, 8.869, 7.733], [4.241, 1.263, 12.408], [8.297, 10.317, 14.406], [6.665, 4.502, 8.882], [3.572, 8.096, 11.491], [1.8, 2.94, 9.31], [0.81, 10.486, 6.194], [9.519, 0.571, 15.13], [8.231, 9.89, 6.328], [10.142, 6.398, 14.975], [6.524, 7.239, 11.825], [1.508, 1.007, 16.682], [8.721, 2.134, 12.546], [0.596, 0.721, 8.581], [4.486, 1.208, 14.028], [2.22, 4.597, 13.355], [3.448, 6.298, 5.72], [4.139, 8.991, 5.43], [8.144, 0.224, 10.718], [2.893, 0.636, 11.66], [6.742, 2.614, 10.882], [2.056, 1.378, 8.899], [2.556, 6.885, 11.917], [9.255, 8.369, 9.906], [3.076, 6.893, 14.455], [6.589, 6.808, 10.249], [3.68, 9.338, 16.899], [9.759, 4.035, 10.319], [2.861, 9.498, 12.003], [1.498, 8.148, 5.3], [10.365, 4.466, 8.888], [8.153, 1.822, 11.078], [6.758, 9.815, 5.67], [2.825, 8.132, 7.511], [5.784, 3.448, 9.83], [8.307, 6.558, 8.181], [2.994, 7.885, 5.903], [3.845, 8.106, 9.91], [2.965, 0.661, 10.02], [1.738, 0.374, 15.196], [8.932, 0.849, 6.72], [7.623, 8.446, 11.99], [9.318, 9.075, 5.402], [3.603, 5.219, 6.981], [0.397, 2.699, 6.972], [4.455, 2.186, 7.367], [5.073, 0.924, 6.53], [4.608, 4.153, 10.601], [9.164, 2.549, 10.009], [5.297, 2.321, 8.766], [10.45, 8.149, 7.51], [1.056, 3.74, 8.081], [5.019, 7.854, 12.196], [9.045, 8.014, 8.339], [8.076, 9.159, 7.761], [1.943, 5.5, 22.489], [1.733, 9.28, 15.049], [8.939, 5.5, 22.486], [8.686, 8.466, 17.052], [7.077, 7.224, 17.019], [3.801, 5.718, 18.421], [9.109, 9.518, 18.813], [8.863, 3.253, 17.112], [8.932, 2.69, 22.545], [1.938, 0.249, 22.495], [0.19, 1.541, 22.123], [0.194, 0.288, 20.54], [6.825, 0.703, 15.505], [8.945, 9.379, 21.026], [8.944, 0.251, 22.497], [0.189, 3.014, 20.737], [3.691, 6.789, 22.121], [9.41, 4.986, 14.852], [5.475, 4.311, 18.761], [5.44, 7.939, 22.548], [7.24, 5.76, 18.417], [5.436, 0.249, 22.482], [2.504, 7.729, 16.234], [7.198, 0.282, 20.539], [1.942, 4.127, 21.018], [8.883, 4.445, 18.835], [2.051, 4.412, 18.918], [4.037, 1.87, 17.491], [5.412, 3.276, 16.923], [5.46, 6.906, 18.918], [8.936, 4.125, 21.02], [7.177, 5.536, 20.539], [0.381, 5.667, 18.278], [3.443, 0.199, 18.464], [4.267, 6.865, 16.707], [5.434, 4.129, 21.022], [1.943, 2.692, 22.546], [0.702, 6.521, 16.242], [1.941, 7.942, 22.547], [1.86, 1.684, 18.969], [1.802, 9.574, 18.852], [6.811, 1.864, 17.202], [7.195, 8.26, 20.736], [9.323, 1.789, 18.302], [5.436, 5.497, 22.5], [9.222, 6.837, 18.179], [3.679, 0.28, 20.534], [0.328, 3.91, 17.082], [5.441, 9.371, 21.018], [5.433, 2.69, 22.546], [9.854, 10.173, 16.462], [3.692, 8.256, 20.729], [6.965, 9.665, 16.758], [3.686, 1.54, 22.115], [2.156, 2.935, 17.492], [3.688, 3.004, 20.721], [7.157, 4.452, 16.808], [7.19, 6.789, 22.123], [0.194, 8.26, 20.726], [0.195, 5.537, 20.534], [7.183, 3.01, 20.727], [0.189, 0.357, 18.432], [0.194, 6.793, 22.117], [1.942, 9.378, 21.02], [3.695, 5.533, 20.538], [5.444, 8.368, 17.492], [8.766, 1.962, 15.495], [2.101, 6.854, 18.179], [7.186, 1.543, 22.117], [8.946, 7.94, 22.549], [3.603, 4.304, 16.86], [5.402, 2.346, 14.854], [8.254, 4.401, 13.004], [0.955, 8.734, 13.058], [8.543, 5.143, 10.555], [2.608, 3.849, 11.297], [0.782, 3.191, 13.095], [5.017, 6.595, 13.929], [1.67, 1.572, 12.062], [5.239, 9.74, 18.923], [9.188, 7.702, 15.188], [10.396, 0.868, 12.383], [8.662, 8.672, 13.632], [2.994, 1.211, 14.655], [7.554, 0.719, 18.702]]}, "run_times": ["melt and quench of 2 cells with the learned potential PET-MAD, 64 runs (157 atoms): 1,968 to 5,883 s each on 4 vCPUs (AMD EPYC, Intel Xeon).", "r²SCAN relaxation, 127 runs (157 atoms): 94 to 970 s each on 16 vCPUs (AMD EPYC, Intel Xeon).", "HSE06 single point, 4 runs (157 atoms): 369 to 795 s each on 16 vCPUs (AMD EPYC, Intel Xeon)."]}